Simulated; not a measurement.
{"formula": "Pb3Ga3SbSi2O14", "space_group": "P321", "property": "Raman spectrum", "method": {"name": "harmonic modes at Γ, from force constants, Born charges and Raman tensors by perturbation theory in r²SCAN, with Placzek's formula for a powder's areas at 532 nm and 300 K, off resonance", "program": "The DFT code, with our own scripts for the modes, their symmetries and their areas", "known_error": "In our tests on 40 insulators, half of 110 measured Raman lines were met within 1.4%, and nine in ten within 7%; the line of largest area was the one that is measured strongest in 8 of 10 crystals (whose spectra we took from memory), and no efficiency was set against a measured one."}, "notes": ["Strongest means of largest area. Widths aren't calculated, and a narrow line may stand taller.", "A mode whose frequency is imaginary or zero has no Raman strength.", "Only a few kinds of bond are examined in naming a mode's motion, so it may also stretch others.", "A negative frequency is an imaginary one.", "The vibrations are calculated without spin–orbit coupling, which can shift them with such heavy atoms.", "The remaining notes are on the crystal's structure and ground state.", "The gap in r²SCAN is typically 20 to 30% too narrow, by our tests.", "With spin–orbit coupling a gap in r²SCAN is usually too narrow, so it needn't be nearer the real one than the gap without."], "caution": "Some of these results are doubtful; see the notes after them.", "structure": {"cell": {"a": 8.362, "c": 5.095}, "sites": [["Pb", "3e", 0.4248, 0, 0], ["Ga", "3f", 0.7469, 0, 0.5], ["Sb", "1a", 0, 0, 0], ["Si", "2d", "1/3", "2/3", 0.4724], ["O", "2d", "1/3", "2/3", 0.7867], ["O", "6g", 0.0938, 0.2198, 0.7706], ["O", "6g", 0.173, 0.7013, 0.3426]], "relaxed_in": "r²SCAN", "starting_structure": "a calculated one from the Materials Cloud three-dimensional crystals database, as copied in the data set Massive Atomic Diversity"}, "values": {"lines_allowed_by_symmetry": 32, "strongest_line_cm-1": 577, "strongest_line_percent_of_area": 11, "strongest_line_efficiency_1e-9_per_cm_per_sr": 36, "total_efficiency_1e-9_per_cm_per_sr": 320, "lines": [{"frequency_cm-1": -13, "symmetry": "E", "area_percent_of_strongest": null, "kinetic_energy_and_motion": "Pb 77%, O 15%"}, {"frequency_cm-1": 62, "symmetry": "E", "area_percent_of_strongest": 48, "kinetic_energy_and_motion": "Pb 91%"}, {"frequency_cm-1": 71, "symmetry": "A1", "area_percent_of_strongest": 98, "kinetic_energy_and_motion": "Pb 96%"}, {"frequency_cm-1": 92, "symmetry": "E", "area_percent_of_strongest": 13, "kinetic_energy_and_motion": "Pb 63%, O 18%"}, {"frequency_cm-1": 115, "symmetry": "E", "area_percent_of_strongest": 44, "kinetic_energy_and_motion": "O 46%, Ga 43%"}, {"frequency_cm-1": 135, "symmetry": "E", "area_percent_of_strongest": 2, "kinetic_energy_and_motion": "O 54%, Sb 25%"}, {"frequency_cm-1": 153, "symmetry": "E", "area_percent_of_strongest": 35, "kinetic_energy_and_motion": "O 59%, Ga 23%"}, {"frequency_cm-1": 170, "symmetry": "E", "area_percent_of_strongest": 66, "kinetic_energy_and_motion": "O 62%, Ga 21%, Si 15%"}, {"frequency_cm-1": 171, "symmetry": "A1", "area_percent_of_strongest": 8, "kinetic_energy_and_motion": "O 74%, Ga 24%; turns SiO₄ groups"}, {"frequency_cm-1": 197, "symmetry": "A1", "area_percent_of_strongest": 12, "kinetic_energy_and_motion": "O 69%, Si 24%; shifts SiO₄ groups"}, {"frequency_cm-1": 221, "symmetry": "A1", "area_percent_of_strongest": 11, "kinetic_energy_and_motion": "O 55%, Ga 34%"}, {"frequency_cm-1": 226, "symmetry": "E", "area_percent_of_strongest": 10, "kinetic_energy_and_motion": "Ga 56%, O 41%"}, {"frequency_cm-1": 253, "symmetry": "E", "area_percent_of_strongest": 3, "kinetic_energy_and_motion": "O 61%, Ga 28%"}, {"frequency_cm-1": 259, "symmetry": "E", "area_percent_of_strongest": 15, "kinetic_energy_and_motion": "O 82%, Ga 15%"}, {"frequency_cm-1": 300, "symmetry": "E", "area_percent_of_strongest": 28, "kinetic_energy_and_motion": "O 71%, Sb 20%"}, {"frequency_cm-1": 311, "symmetry": "E", "area_percent_of_strongest": 26, "kinetic_energy_and_motion": "O 84%"}, {"frequency_cm-1": 323, "symmetry": "A1", "area_percent_of_strongest": 36, "kinetic_energy_and_motion": "O 70%, Ga 28%"}, {"frequency_cm-1": 425, "symmetry": "E", "area_percent_of_strongest": 1, "kinetic_energy_and_motion": "O 87%; bends SiO₄ groups"}, {"frequency_cm-1": 435, "symmetry": "E", "area_percent_of_strongest": 8, "kinetic_energy_and_motion": "O 96%; bends SiO₄ groups"}, {"frequency_cm-1": 480, "symmetry": "E", "area_percent_of_strongest": 69, "kinetic_energy_and_motion": "O 93%"}, {"frequency_cm-1": 507, "symmetry": "E", "area_percent_of_strongest": 10, "kinetic_energy_and_motion": "O 65%, Si 22%"}, {"frequency_cm-1": 527, "symmetry": "E", "area_percent_of_strongest": 16, "kinetic_energy_and_motion": "O 54%, Si 32%"}, {"frequency_cm-1": 536, "symmetry": "A1", "area_percent_of_strongest": 94, "kinetic_energy_and_motion": "O 99%"}, {"frequency_cm-1": 573, "symmetry": "E", "area_percent_of_strongest": 19, "kinetic_energy_and_motion": "O 69%, Si 16%"}, {"frequency_cm-1": 577, "symmetry": "A1", "area_percent_of_strongest": 100, "kinetic_energy_and_motion": "O 78%, Si 19%; bends SiO₄ groups"}, {"frequency_cm-1": 657, "symmetry": "E", "area_percent_of_strongest": "<1", "kinetic_energy_and_motion": "O 92%; stretches Ga–O"}, {"frequency_cm-1": 717, "symmetry": "E", "area_percent_of_strongest": 3, "kinetic_energy_and_motion": "O 92%; stretches Ga–O"}, {"frequency_cm-1": 749, "symmetry": "A1", "area_percent_of_strongest": 30, "kinetic_energy_and_motion": "O 98%; stretches Ga–O"}, {"frequency_cm-1": 882, "symmetry": "E", "area_percent_of_strongest": 3, "kinetic_energy_and_motion": "O 66%, Si 34%; stretches Si–O antisymmetrically"}, {"frequency_cm-1": 897, "symmetry": "A1", "area_percent_of_strongest": 30, "kinetic_energy_and_motion": "O 96%; stretches Si–O symmetrically"}, {"frequency_cm-1": 928, "symmetry": "E", "area_percent_of_strongest": 3, "kinetic_energy_and_motion": "O 69%, Si 31%; stretches Si–O antisymmetrically"}, {"frequency_cm-1": 980, "symmetry": "A1", "area_percent_of_strongest": 34, "kinetic_energy_and_motion": "O 60%, Si 40%; stretches Si–O antisymmetrically"}], "optical_modes_by_where_symmetry_allows_them": {"Raman": "10A1", "infrared": "12A2", "Raman and infrared": "22E"}, "mean_electronic_permittivity": 3.93}, "ground_state": {"method": "r²SCAN", "program": "dft", "energy_above_hull_meV_per_atom": 0, "magnetic_order": "none"}, "notes_on_the_results": {"notes": ["The line at 71 cm⁻¹ is 98% as strong as the strongest, so a small error could make them change places.", "In the vibration at 577 cm⁻¹, with the largest move of an atom taken as 0.1 Å, the first-order changes of length include +0.01 to +0.05 Å for Si–O (1.60 to 1.65 Å long, and changing most at 1.65) and 0.00 to +0.07 Å for Ga–O (1.84 to 1.85 Å long).", "For the three strongest lines, the sites with at least 15% of the kinetic energy are: O3 (61%) and Si (19%) in the A1 line at 577 cm⁻¹; Pb (96%) in the A1 line at 71 cm⁻¹; O2 (97%) in the A1 line at 536 cm⁻¹. An element's sites are numbered in the structure's order.", "The lowest frequency is too near zero to tell whether the crystal would distort, since for such a vibration a real one under 20 cm⁻¹ can't be told from an imaginary one.", "Polar modes are given at their transverse frequencies, with only the Raman area that is scattered within about 15 cm⁻¹ of those. Their longitudinal and oblique waves scatter at other frequencies, up to 1006 cm⁻¹, and are left out of the lines, the total and the shares.", "Its harmonic spectrum, by frozen waves, has a mode of 32i cm⁻¹ at M, so the crystal may distort at 0 K, and all of this is for the undistorted structure."]}, "run_times": {"this_property": ["r²SCAN DFPT Γ-point phonons, permittivity and Born charges with their ground state (23 atoms, 36 k-points, further k-points of its own for the field's response): 59 s on 16 vCPUs (AMD EPYC).", "r²SCAN DFPT Raman tensors and χ⁽²⁾ with their ground state (23 atoms, 12 k-points, 36-point k-mesh for the density and further k-points of its own for the field's response): 90 s on 16 vCPUs (Intel Xeon).", "Together these used 40 vCPU-minutes."]}}